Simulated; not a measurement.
{"step": "Ni(acac)* → Ni* + acac*", "abbreviations": {"acac": "acetylacetonate, C5H7O2"}, "face": "Ni(111)", "about": "Part of a network of reactions for the thermal atomic layer deposition of Ni on itself. The slab was cut from the crystal at rev-vdW-DF2's lattice (a = 3.497 Å), and is 6.1 Å thick, with its lowest 50% of atoms held. It's a magnet in rev-vdW-DF2, with up to 0.7 μB on an atom, and the learned potentials that proposed its structures take no spin. In rev-vdW-DF2's tests of this slab with Cl, CO and an adatom, a finer k-mesh than the energies' moved an energy of adsorption by up to 0.01 eV (0.8%), a wider cell (where the site was the same) by 0.007 eV (0.4%), and more held layers by 0.01 eV (0.6%), where the percentages are of those energies' mean size. r²SCAN+rVV10 makes the clean slab a stronger magnet than rev-vdW-DF2 does (0.81 μB an atom against 0.65), and can stand apart on it: counted from CH₄ and H₂, it puts a C atom 0.48 eV higher, against at most 0.13 on the pure metals without spin.", "method": "Plane-wave PAW DFT in our DFT code. rev-vdW-DF2 made the structures and vibrations, from starts that learned potentials proposed, and r²SCAN+rVV10, optB88-vdW and RPBE are single points on those structures. optB88-vdW is close kin to rev-vdW-DF2, so their agreement shows little, and RPBE has no dispersion, so it binds large fragments too weakly. A star marks what is adsorbed. Each fragment is alone in its cell on a clean face, where a film that grows is crowded and rough. Energies are electronic, with no zero-point energy unless they say so. The slab is Ni64, with its lowest 32 atoms held, in a cell of 0.85 nm² by 22.5 Å, with a dipole correction. Its k-mesh is 2×2 shifted for structures and 3×3 shifted for energies, which are extrapolated from a Gaussian smearing of 0.2 eV. Each energy had a search for lower electronic states. rev-vdW-DF2's also tested for a magnet, and the other methods have spin only where it found one. Wavenumbers are with the slab held still, so by the reduced mass the stretch of a bond to one of its atoms is too low, by up to about half where that atom is much the lighter. Reactants and products are each at their lowest found, and apart, from runs that aren't among those timed here. Atoms count as bonded within 1.22 times the sum of their covalent radii plus 0.1 Å, and hollows of different stacking aren't told apart.", "search": "The learned potential PET-MAD began 32 scans, and refined the lowest, which it also tried at 24 other places. Another learned potential climbed from 32 copies of the lowest tops. DFT tried 2 of the lowest paths, and a lower one may exist. Moves between sites and conformers are taken to be faster than the step. One calculator jumped between all these structures, which is the likely cause of any warning on its trajectory's energy.", "known_errors": ["Against 15 barriers of small molecules on Ru, Rh, Ir and NiAl, derived from measurements (three are those of functionals that match molecular beams, one of them RPBE), the mean absolute error was 0.41 eV (46% of the mean size) in rev-vdW-DF2, 0.50 (55%) in r²SCAN+rVV10, 0.35 (39%) in optB88-vdW and 0.16 (18%) in RPBE. On average rev-vdW-DF2 put the 7 from the gas 0.56 eV (77%) too low, the 5 splittings on the surface 0.29 eV (31%) too low and the 3 recombinations 0.28 eV (22%) too high. In rev-vdW-DF2, 29 differences between them of over 0.2 eV (0.87 on average) were 58% off, and 86% had the right sign. So rev-vdW-DF2 missed our pass mark (0.2 eV and 25%, with differences under 50% off and 85% right in sign). RPBE met it. Trends between faces are barely tested. No measured case had a halogen, a precursor or a large ligand, or was on Mo or a silicide.", "In all 26 whole reactions that were checked against tabulated enthalpies (of metal halides, carbonyls and RuO₄), all four methods put the way from the gaseous precursor to the film too far uphill, by a mean 1.6 to 1.9 eV a molecule (47% to 57% of the mean size). Their spread doesn't show this error, and how it's shared among the steps is unknown.", "A random 162 steps were searched again on PET-MAD alone, about three times as hard and from another seed. In rev-vdW-DF2 its top was over 0.1 eV lower (about 14% of a typical barrier) in 24, and that much higher in 11. Only 10 of the lower ones were converged saddles that lead to the products, and those were at most 0.5 eV lower.", "As a test of the program alone, VASP made r²SCAN+rVV10 single points on the same structures for 1099 steps of smaller fragments without spin. Its barriers differed from our DFT code's by a mean 0.004 eV (0.6% of their mean size), and by at most 0.03."], "outcome": "The top is a saddle that was converged on DFT's forces, with a negative curvature along its mode. DFT relaxations from its two sides gave the structures before and after it. Those could stop at 0.05 eV/Å, so either may be a shelf and no true minimum.", "top_above_the_reactants_eV": {"rev-vdW-DF2": 0.71, "r²SCAN+rVV10": 0.67, "optB88-vdW": 0.82, "RPBE": 1.74, "range": "1.07 eV, 109% of their mean size (0.15 eV without RPBE)"}, "reaction_energy_eV": {"rev-vdW-DF2": 0.36, "r²SCAN+rVV10": 0.31, "optB88-vdW": 0.48, "RPBE": 1.34, "range": "1.03 eV, 165% of their mean size (0.17 eV without RPBE)", "signs": "agree"}, "rates": {"about": "By transition-state theory, at kT/h over the highest in free energy of the top and the two sides, with no tunnelling, diffusion or count of equivalent paths. Where two fragments meet, a constant is per site, and is to be multiplied by both coverages. The adsorbate's atoms vibrate harmonically on a rigid slab, with imaginary modes and those under 50 cm⁻¹ raised to that, which understates the entropy of what is loosely bound.", "°C": [200, 300, 400], "forward": {"rev-vdW-DF2_zero_point_change_to_the_top_eV": -0.08, "rev-vdW-DF2_prefactor_over_the_top_at_300_°C_per_s": "1.5e+11", "log10_rate_constant_per_s": {"rev-vdW-DF2": [4.5, 5.6, 6.5], "r²SCAN+rVV10": [4.8, 6.0, 6.8], "optB88-vdW": [3.3, 4.7, 5.7], "RPBE": [-6.5, -3.4, -1.2], "range": [11.3, 9.4, 8.0], "range_without_RPBE": [1.5, 1.3, 1.1]}}, "backward": {"rev-vdW-DF2_zero_point_change_to_the_top_eV": -0.02, "rev-vdW-DF2_prefactor_over_the_top_at_300_°C_per_s": "6.3e+12", "log10_rate_constant_per_s": {"rev-vdW-DF2": [9.3, 9.9, 10.4], "r²SCAN+rVV10": [9.1, 9.8, 10.3], "optB88-vdW": [9.5, 10.1, 10.5], "RPBE": [8.8, 9.5, 10.0], "range": [0.7, 0.6, 0.5], "range_without_RPBE": [0.4, 0.3, 0.2]}}}, "in_rev-vdW-DF2": {"apart": {"Ni(acac)*": "Ni to 3 Ni; O to 1 Ni", "Ni*": "Ni to 3 Ni", "acac*": "C to 1 Ni (×2); O to 2 Ni (×2); C to 2 Ni"}, "along_the_path": {"before": {"eV_against_the_top_on_the_structures_mesh": -0.57, "parting_Ni1–O7_Å": 1.95, "bonded": "Ni to 3 Ni; C to 1 Ni (×2); O to 1 Ni (×2); C to 2 Ni"}, "top": {"eV_against_the_top_on_the_structures_mesh": 0.0, "parting_Ni1–O7_Å": 2.44, "bonded": "Ni to 4 Ni; C to 1 Ni (×2); O to 2 Ni; C to 2 Ni; O to 1 Ni"}, "after": {"eV_against_the_top_on_the_structures_mesh": -0.22, "parting_Ni1–O7_Å": 3.43, "bonded": "Ni to 3 Ni; C to 1 Ni (×2); O to 2 Ni (×2); C to 2 Ni"}}, "at_the_top": {"bonds_to_the_slab_Å": {"Ni1–Ni(s)": [2.25, 2.26, 2.52, 2.78], "C6–Ni(s)": [2.01], "O7–Ni(s)": [2.04, 2.08], "C8–Ni(s)": [2.16, 2.31], "C10–Ni(s)": [2.05], "O15–Ni(s)": [1.95]}, "own_bonds_Å": {"C2–C6": 1.51, "C6–O7": 1.36, "C6–C8": 1.46, "C8–C10": 1.46, "C10–C11": 1.51, "C10–O15": 1.33}, "bader_charge_e": -0.77, "bader_charges_e": {"Ni1": 0.23, "C2": 0.03, "C6": 0.49, "O7": -1.05, "C8": -0.14, "C10": 0.58, "C11": 0.02, "O15": -1.07}, "work_function_eV": {"clean": 5.33, "with_it": 4.14}, "d_band_centre_of_the_bonded_atoms_when_clean_eV": -1.46, "moment_of_the_cell_μB": {"clean": 41.45, "with_it": 41.51}, "largest_move_of_a_slab_atom_Å": 0.14, "wavenumbers_cm-1": "60i 67 89 118 126 160 168 205 211 216 221 252 263 310 359 374 458 468 545 610 802 825 893 941 975 987 992 1095 1164 1221 1242 1339 1343 1372 1401 1407 1414 1418 2904 2905 2961 2977 3014 3021 3033", "structure_Å": "Ni1 0.00 0.00 1.73; C2 4.49 0.06 2.96; H3 4.67 -0.98 2.65; H4 5.45 0.59 3.01; H5 4.04 0.05 3.97; C6 3.55 0.73 2.00; O7 2.44 0.01 1.68; C8 3.50 2.19 1.98; H9 4.39 2.65 2.43; C10 2.31 3.04 2.06; C11 2.41 4.29 2.91; H12 1.67 5.04 2.56; H13 3.41 4.74 2.87; H14 2.16 4.03 3.95; O15 1.08 2.56 1.88; Ni(s) -1.96 -1.11 0.10; Ni(s) 0.44 -1.24 -0.09; Ni(s) -0.86 1.05 -0.07; Ni(s) 1.60 0.93 0.02; Ni(s) 4.21 1.03 0.12; Ni(s) 2.94 -1.16 0.09; Ni(s) 2.97 3.16 0.13; Ni(s) 0.46 3.16 0.13"}}, "run_times": ["a search for a fragment's poses with the learned potential PET-MAD (79 atoms): 587 s on 16 vCPUs (AMD EPYC).", "a search for a step's saddles with the learned potential PET-MAD (79 atoms): 1,447 s on 16 vCPUs (AMD EPYC).", "rev-vdW-DF2 search for a saddle and its ends in our DFT code, with the learned potential PET-MAD choosing the steps, 2 runs (79 atoms): 246 to 1,329 s each on 16 vCPUs (AMD EPYC).", "rev-vdW-DF2 relaxation of a slab in our DFT code (64 atoms): 78 s on 16 vCPUs (AMD EPYC).", "rev-vdW-DF2 single point on a slab in our DFT code, with a search for lower electronic states, 3 runs (64 to 79 atoms): 145 to 199 s each on 16 vCPUs (AMD EPYC, Intel Xeon).", "r²SCAN+rVV10 single point on a slab in our DFT code, with a search for lower electronic states, 2 runs (64 to 79 atoms): 519 to 550 s each on 16 vCPUs (AMD EPYC, Intel Xeon).", "optB88-vdW single point on a slab in our DFT code, with a search for lower electronic states, 2 runs (64 to 79 atoms): 148 to 158 s each on 16 vCPUs (AMD EPYC).", "RPBE single point on a slab in our DFT code, with a search for lower electronic states, 2 runs (64 to 79 atoms): 266 to 316 s each on 16 vCPUs (AMD EPYC, Intel Xeon).", "searches for saddles and their ends with a learned potential, and not DFT (79 atoms): 12 s on one shared H100.", "rev-vdW-DF2 force constants of an adsorbate by finite differences in our DFT code, 3 runs (79 atoms): 821 to 2,232 s each on 16 vCPUs (Intel Xeon)."]}